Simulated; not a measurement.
{"formula": "C4H12BN", "space_group": "P-1", "property": "electric field gradients and quadrupole couplings", "method": {"name": "r²SCAN+rVV10", "program": "dft", "known_error": "In our tests on 74 crystals, 83 quadrupole couplings of various elements lay typically 10% from the measured ones, and within 25% four times in five, though small ones can be far off."}, "notes": ["The gradients are for atoms at rest. Vzz is the tensor's principal value of largest size. A coupling is the size of eQVzz/h, for the isotope's tabulated quadrupole moment Q (Stone, IAEA, INDC(NDS)-0833, 2021). A site's number counts its element's sites in the structure's order.", "Our tests had no ²H, and no ¹⁴N in a molecule. Where water or a CH₃, NH₃ or NH₄ group turns, a measured coupling is an average, and can be far smaller.", "The remaining notes are on the crystal's structure and ground state.", "In a crystal of molecules, the gap in r²SCAN+rVV10 was typically 35 to 45% narrower than by G₀W₀ in our tests."], "structure": {"cell": {"a": 5.178, "b": 5.47, "c": 9.651, "alpha": 80.46, "beta": 85.75, "gamma": 73.31}, "sites": [["C", "2i", 0.0764, 0.2612, 0.3709], ["C", "2i", 0.201, 0.0501, 0.2818], ["C", "2i", 0.2285, 0.6319, 0.6444], ["C", "2i", 0.2987, 0.5249, 0.7981], ["H", "2i", 0.1125, 0.8889, 0.3106], ["H", "2i", 0.1287, 0.183, 0.4803], ["H", "2i", 0.1714, 0.4183, 0.3404], ["H", "2i", 0.1886, 0.6567, 0.0251], ["H", "2i", 0.2273, 0.0025, 0.0722], ["H", "2i", 0.2388, 0.2889, 0.0963], ["H", "2i", 0.2243, 0.3538, 0.8288], ["H", "2i", 0.2645, 0.9242, 0.8716], ["H", "2i", 0.3072, 0.4854, 0.5755], ["H", "2i", 0.3227, 0.7879, 0.6069], ["H", "2i", 0.4189, 0.9763, 0.2941], ["H", "2i", 0.5179, 0.4542, 0.8081], ["B", "2i", 0.172, 0.7383, 0.8993], ["N", "2i", 0.1452, 0.1476, 0.1306]], "relaxed_in": "r²SCAN+rVV10", "starting_structure": "a measured one from the Crystallography Open Database"}, "values": {"sites": {"C1": {"Vzz_1e21_V_per_m2": 0.53, "asymmetry": 0.17}, "C2": {"Vzz_1e21_V_per_m2": 3.17, "asymmetry": 0.15}, "C3": {"Vzz_1e21_V_per_m2": 0.5, "asymmetry": 0.32}, "C4": {"Vzz_1e21_V_per_m2": -1.9, "asymmetry": 0.38}, "H1": {"Vzz_1e21_V_per_m2": 2.7, "asymmetry": 0.06, "isotope": "2H", "quadrupole_coupling_size_MHz": 0.187, "highest_NQR_line_MHz": 0.143}, "H2": {"Vzz_1e21_V_per_m2": 2.77, "asymmetry": 0.02, "isotope": "2H", "quadrupole_coupling_size_MHz": 0.191, "highest_NQR_line_MHz": 0.144}, "H3": {"Vzz_1e21_V_per_m2": 2.7, "asymmetry": 0.02, "isotope": "2H", "quadrupole_coupling_size_MHz": 0.187, "highest_NQR_line_MHz": 0.141}, "H4": {"Vzz_1e21_V_per_m2": 1.78, "asymmetry": 0.01, "isotope": "2H", "quadrupole_coupling_size_MHz": 0.123, "highest_NQR_line_MHz": 0.093}, "H5": {"Vzz_1e21_V_per_m2": 3.16, "asymmetry": 0.05, "isotope": "2H", "quadrupole_coupling_size_MHz": 0.219, "highest_NQR_line_MHz": 0.167}, "H6": {"Vzz_1e21_V_per_m2": 3.22, "asymmetry": 0.07, "isotope": "2H", "quadrupole_coupling_size_MHz": 0.222, "highest_NQR_line_MHz": 0.171}, "H7": {"Vzz_1e21_V_per_m2": 2.7, "asymmetry": 0.05, "isotope": "2H", "quadrupole_coupling_size_MHz": 0.186, "highest_NQR_line_MHz": 0.142}, "H8": {"Vzz_1e21_V_per_m2": 1.73, "asymmetry": 0.04, "isotope": "2H", "quadrupole_coupling_size_MHz": 0.119, "highest_NQR_line_MHz": 0.091}, "H9": {"Vzz_1e21_V_per_m2": 2.74, "asymmetry": 0.01, "isotope": "2H", "quadrupole_coupling_size_MHz": 0.19, "highest_NQR_line_MHz": 0.143}, "H10": {"Vzz_1e21_V_per_m2": 2.72, "asymmetry": 0.02, "isotope": "2H", "quadrupole_coupling_size_MHz": 0.188, "highest_NQR_line_MHz": 0.142}, "H11": {"Vzz_1e21_V_per_m2": 2.69, "asymmetry": 0.06, "isotope": "2H", "quadrupole_coupling_size_MHz": 0.186, "highest_NQR_line_MHz": 0.142}, "H12": {"Vzz_1e21_V_per_m2": 2.83, "asymmetry": 0.04, "isotope": "2H", "quadrupole_coupling_size_MHz": 0.195, "highest_NQR_line_MHz": 0.148}, "B": {"Vzz_1e21_V_per_m2": 1.69, "asymmetry": 0.28, "Vzz_axis": "towards a neighbouring N", "isotope": "11B", "quadrupole_coupling_size_MHz": 1.66, "highest_NQR_line_MHz": 0.842}, "N": {"Vzz_1e21_V_per_m2": -4.01, "asymmetry": 0.52, "isotope": "14N", "quadrupole_coupling_size_MHz": 1.98, "highest_NQR_line_MHz": 1.74}}}, "ground_state": {"method": "r²SCAN+rVV10", "program": "dft", "energy_above_hull_meV_per_atom": 164, "magnetic_order": "none"}, "notes_on_the_results": {"notes": ["By Löwdin's projections, B's p orbital along the axis of Vzz holds 0.59 electrons, and the two across it 0.90 each on average. These counts move charge from anions to cations, so they compare only between sites with like neighbours, and to about 0.03 electron. In our tests such counts followed large changes of a gradient, but not always those of about 10%.", "The remaining notes are on the crystal's structure and ground state.", "Its volume ends 8% smaller than in the measured structure from which it began. The calculation leaves out thermal and zero-point expansion."]}, "run_times": {"this_property": ["r²SCAN+rVV10 single point with electric field gradients (36 atoms, 168 k-points): 10 s on 16 vCPUs (AMD EPYC).", "r²SCAN+rVV10 single point (36 atoms, 168 k-points): 10 s on 16 vCPUs (AMD EPYC).", "Together these used 5.3 vCPU-minutes."]}}